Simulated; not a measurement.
{"formula": "YAl2", "space_group": "Fd-3m", "property": "the elastic constants, and the bulk, shear and Young's moduli", "method": {"name": "small strains, starting from the crystal as relaxed in LAK", "program": "VASP 6.6.1", "run_in": "LAK", "as_run": ["VASP strained the relaxed crystal, in LAK."], "in_general": "The cell is strained slightly along each independent direction, its atoms are relaxed, and the elastic constants are read from the stresses, in the ground state's own method and magnetic order. The moduli are Hill's means for a dense polycrystal at 0 K. They say how a perfect crystal gives at first, and nothing of when it yields or breaks. Our DFT code, VASP or ABINIT gives the forces and stresses, and our own scripts fit the constants to them. Outside our DFT code they also relax the atoms, and they correct VASP's stress for its cutoff."}, "notes": ["VASP strained the relaxed crystal, in LAK."], "structure": {"origin_choice": 2, "cell": {"a": 7.892}, "sites": [["Y", "8a", 0.125, 0.125, 0.125], ["Al", "16d", 0.5, 0.5, 0.5]], "relaxed_in": "LAK", "starting_structure": "a calculated one from the Materials Project"}, "values": {"bulk_modulus_in_GPa": 88, "shear_modulus_in_GPa": 70, "Young's_modulus_in_GPa": 165}, "notes_on_the_results": {"notes": ["Elastic constants in GPa (atoms relaxed under strains of about 2%): C₁₁ = 195, C₁₂ = 34.1, C₄₄ = 63.5.", "A polycrystal, by Hill's mean: bulk modulus 87.6 GPa, shear modulus 69.7 GPa, Young's modulus 165 GPa, Poisson's ratio 0.19."]}, "run_times": {"this_calculation": ["The learned potential PET-OMat, finite-difference Hessian to precondition DFT's relaxation, 2 runs (6 atoms): 8 to 9 s each on 4 vCPUs (AMD EPYC).", "VASP, LAK relaxation in a fixed cell for the elastic constants, 2 runs (6 atoms, 12×12×12 k-mesh, 3 steps): 7.4 to 7.8 min each on 16 vCPUs (AMD EPYC).", "Together these used 4.1 vCPU-hours."]}}